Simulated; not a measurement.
{"formula": "AuGa4S7", "space_group": "Pmn2_1", "property": "effective masses", "method": {"name": "r²SCAN+rVV10 without spin–orbit coupling or phonons, as the bare bands' conductivity masses, averaged over each edge's carriers at 300 K", "program": "The DFT code and BoltzTraP2 26.3.1"}, "notes": ["A carrier's mass is the harmonic mean over directions.", "The distance to the next band is the least at one k-point, among the states within 0.1 eV of the edge.", "The masses are averaged over magnetic domains.", "Spin–orbit coupling on its heavy atoms can change the masses markedly.", "The moments are held in their order, which a real crystal may have lost at 300 K. Another order, even of nearly the same energy, can halve or double a heavy mass.", "The remaining notes are on the crystal's structure and ground state.", "r²SCAN+rVV10 can choose the wrong magnetic order, or give one to a crystal that really has none."], "caution": "Some of these results are doubtful; see the notes after them.", "structure": {"cell": {"a": 14.37, "b": 6.581, "c": 6.122}, "sites": [["Au", "2a", 0, 0.1443, 0], ["Ga", "4b", 0.1284, 0.6692, 0.1243], ["Ga", "4b", 0.2453, 0.8288, 0.6], ["S", "2a", 0, 0.7921, 0.9485], ["S", "4b", 0.119, 0.6658, 0.4853], ["S", "4b", 0.1334, 0.3538, 0.9606], ["S", "4b", 0.244, 0.1607, 0.4784]], "relaxed_in": "r²SCAN+rVV10", "starting_structure": "a calculated one from the Alexandria database"}, "values": {"electron_mass_mₑ": 3.4, "electron_masses_by_direction_mₑ": {"along a": 1.6, "along b": 6.8, "along c": 10}, "electron_density_of_states_mass_mₑ": 4.2, "effective_density_of_conduction_states_at_300_K_per_cm3": 2.1e+20, "distance_to_the_next_conduction_band_of_its_spin_eV": 0.0, "hole_mass_mₑ": 1.7, "hole_masses_by_direction_mₑ": {"along a": 0.63, "along b": 8.7, "along c": 12}, "hole_density_of_states_mass_mₑ": 5.3, "effective_density_of_valence_states_at_300_K_per_cm3": 3.1e+20, "distance_to_the_next_valence_band_of_its_spin_eV": 0.0}, "ground_state": {"method": "r²SCAN+rVV10", "program": "dft", "energy_above_hull_meV_per_atom": 133, "magnetic_order": "antiferromagnetic"}, "notes_on_the_results": {"notes": ["The gap of these bands, 0.17 eV, is well under HSE06's, 0.62, so their edges may be other states than the real ones, or have other shapes.", "The magnetic cell is twice as large as the crystal's primitive cell. That folds the bands, so the next band can be the same one, brought from another wavevector.", "The remaining notes are on the crystal's structure and ground state.", "The ground state's band edges weren't searched for again with spin–orbit coupling, so its gap with that may be too wide.", "In r²SCAN+rVV10, a gap as narrow as this crystal's is often half the real one, or less."], "on_the_method": {"known_error": "We have no test on magnets or on bands as narrow as its electrons', whose masses depend strongly on the functional, and whose real carriers often hop as small polarons."}}, "run_times": {"this_property": ["r²SCAN+rVV10 single point with band energies, 11 runs (48 atoms, 84 k-points, spin-polarised): from 1.8 min (bands at 1 k-point) to 9.7 min (bands at 152 k-points) on 16 vCPUs (AMD EPYC), summing to 75 min.", "BoltzTraP2, band interpolation and Boltzmann transport (48 atoms, 24 bands, 666 irreducible k-points): 19 s on 4 vCPUs (AMD EPYC).", "Together these used 20 vCPU-hours."]}}